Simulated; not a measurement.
{"formula": "Ag6MgMo10O33", "space_group": "P1", "property": "relaxed structure and formation energy", "method": {"name": "r²SCAN+U (U = 2.7 eV on Mo)", "program": "dft", "known_error": "On oxides and halides with a U in our tests, it missed measured formation enthalpies by 0.03 eV per atom and volumes by 1% on average. Its competing phases and elements may have used any of our builds. Put on one zero, their energies agreed within 0.13 meV per atom in nine of ten, but about one magnetic run in fifty ended in another state."}, "notes": ["The hull is built from a list of measured and predicted phases of these elements, in the same method. Most of those were relaxed by a learned potential and then loosely by DFT, which in a few left the potential's cell as it was.", "The energies of the metals with a U, and of O₂, F₂ and Cl₂, each have a shift that is fitted to measured formation enthalpies.", "A label such as Ag1 counts that element's sites, in the structure's order.", "The formation energy is relative to fcc Ag, hcp Mg, Mo's fitted energy and O₂'s fitted energy.", "The gap in r²SCAN+U may be too narrow, but a U on Mo or W can also open a gap in a crystal that is really a metal.", "r²SCAN+U can choose the wrong magnetic order, or give one to a crystal that really has none.", "A U can give moments to a compound with one d electron that really has none, as it does the metal SrVO₃, and VO₂, whose ions really pair."], "caution": "Some of these results are doubtful; see the notes after them.", "structure": {"cell": {"a": 7.597, "b": 8.466, "c": 11.471, "alpha": 77.53, "beta": 76.08, "gamma": 75.45}, "sites": [["Ag", "1a", 0, 0, 0], ["Ag", "1a", 0.1104, 0.7354, 0.4415], ["Ag", "1a", 0.2181, 0.3467, 0.4605], ["Ag", "1a", 0.345, 0.9017, 0.5344], ["Ag", "1a", 0.8124, 0.722, 0.906], ["Ag", "1a", 0.9179, 0.3541, 0.9653], ["Mg", "1a", 0.4133, 0.9472, 0.0196], ["Mo", "1a", 0.0175, 0.5823, 0.1813], ["Mo", "1a", 0.1177, 0.136, 0.2489], ["Mo", "1a", 0.2866, 0.5347, 0.7235], ["Mo", "1a", 0.3896, 0.3579, 0.0337], ["Mo", "1a", 0.4133, 0.1501, 0.7522], ["Mo", "1a", 0.5157, 0.5756, 0.1949], ["Mo", "1a", 0.6202, 0.1131, 0.2469], ["Mo", "1a", 0.7306, 0.5473, 0.6576], ["Mo", "1a", 0.7507, 0.3512, 0.3937], ["Mo", "1a", 0.8506, 0.1425, 0.6991], ["O", "1a", 0.0144, 0.3532, 0.3345], ["O", "1a", 0.0422, 1.0051, 0.6435], ["O", "1a", 0.0935, 0.6728, 0.7797], ["O", "1a", 0.1257, 0.3539, 0.0931], ["O", "1a", 0.1471, 0.0078, 0.3842], ["O", "1a", 0.1785, 0.0048, 0.1282], ["O", "1a", 0.2164, 0.3304, 0.8035], ["O", "1a", 0.2562, 0.5269, 0.5794], ["O", "1a", 0.2844, 0.5293, 0.1596], ["O", "1a", 0.3221, -0.0066, 0.8615], ["O", "1a", 0.3724, 0.509, 0.9063], ["O", "1a", 0.3644, 0.1422, 0.6149], ["O", "1a", 0.3776, 0.1838, 0.2129], ["O", "1a", 0.4011, 0.693, 0.3038], ["O", "1a", 0.4763, 0.6626, 0.6696], ["O", "1a", 0.4636, 0.1752, 0.9679], ["O", "1a", 0.5543, 0.3336, 0.7126], ["O", "1a", 0.5362, 0.3488, 0.3363], ["O", "1a", 0.5554, 0.7261, 0.0487], ["O", "1a", 0.5775, 0.9808, 0.3809], ["O", "1a", 0.6027, 0.3642, 0.087], ["O", "1a", 0.6624, 0.0183, 0.7464], ["O", "1a", 0.6829, 0.5161, 0.4733], ["O", "1a", 0.7136, -0.0092, 0.1359], ["O", "1a", 0.7559, 0.5265, 0.8065], ["O", "1a", 0.7783, 0.5232, 0.2134], ["O", "1a", 0.7674, 0.1833, 0.5103], ["O", "1a", 0.8456, 0.6998, 0.5812], ["O", "1a", 0.8447, 0.1741, 0.2574], ["O", "1a", 0.9108, 0.3517, 0.6214], ["O", "1a", 0.8791, 0.151, 0.8434], ["O", "1a", 0.9797, 0.706, 0.2885], ["O", "1a", 0.9989, 0.7152, 0.0451]], "relaxed_in": "r²SCAN+U (U = 2.7 eV on Mo)", "before_relaxation": {"source": "a calculated one from the Materials Project", "space_group": "P1", "cell": {"a": 7.758, "b": 8.714, "c": 11.691, "alpha": 77.31, "beta": 76.53, "gamma": 74.98}, "sites": [["Ag", "1a", 0, 0, 0], ["Ag", "1a", 0.0483, 0.7765, 0.4542], ["Ag", "1a", 0.2115, 0.358, 0.4575], ["Ag", "1a", 0.3538, 0.9177, 0.5216], ["Ag", "1a", 0.7929, 0.7102, 0.913], ["Ag", "1a", 0.9003, 0.352, 0.9586], ["Mg", "1a", 0.4111, 0.9634, 0.0172], ["Mo", "1a", 0.0038, 0.5862, 0.1841], ["Mo", "1a", 0.1102, 0.1464, 0.242], ["Mo", "1a", 0.2532, 0.5466, 0.7186], ["Mo", "1a", 0.369, 0.3718, 0.0313], ["Mo", "1a", 0.3947, 0.1692, 0.7508], ["Mo", "1a", 0.5031, 0.5814, 0.1922], ["Mo", "1a", 0.6117, 0.1307, 0.2364], ["Mo", "1a", 0.6893, 0.5422, 0.6595], ["Mo", "1a", 0.744, 0.3524, 0.3879], ["Mo", "1a", 0.8599, 0.1334, 0.6901], ["O", "1a", 0.0069, 0.3563, 0.3332], ["O", "1a", 0.0435, 0.9933, 0.63], ["O", "1a", 0.0573, 0.6743, 0.7848], ["O", "1a", 0.1083, 0.3642, 0.0923], ["O", "1a", 0.1422, 0.0109, 0.3756], ["O", "1a", 0.1746, 0.0176, 0.121], ["O", "1a", 0.1876, 0.3404, 0.8001], ["O", "1a", 0.2081, 0.5474, 0.5766], ["O", "1a", 0.271, 0.5361, 0.1569], ["O", "1a", 0.3221, 0.006, 0.8588], ["O", "1a", 0.3429, 0.5221, 0.9056], ["O", "1a", 0.3444, 0.1543, 0.6153], ["O", "1a", 0.3665, 0.193, 0.2061], ["O", "1a", 0.3867, 0.6914, 0.3031], ["O", "1a", 0.4394, 0.6754, 0.6644], ["O", "1a", 0.4471, 0.1935, 0.9613], ["O", "1a", 0.5073, 0.3664, 0.7068], ["O", "1a", 0.5276, 0.3522, 0.3299], ["O", "1a", 0.5407, 0.7398, 0.0492], ["O", "1a", 0.5753, 0.9915, 0.367], ["O", "1a", 0.5874, 0.3757, 0.0831], ["O", "1a", 0.6498, 0.0465, 0.7367], ["O", "1a", 0.666, 0.5105, 0.4719], ["O", "1a", 0.705, 0.0149, 0.1225], ["O", "1a", 0.7195, 0.5241, 0.8068], ["O", "1a", 0.7645, 0.5305, 0.2159], ["O", "1a", 0.7657, 0.1832, 0.503], ["O", "1a", 0.8031, 0.6932, 0.5824], ["O", "1a", 0.838, 0.1832, 0.2515], ["O", "1a", 0.8834, 0.3485, 0.6256], ["O", "1a", 0.8985, 0.129, 0.8342], ["O", "1a", 0.9717, 0.704, 0.2929], ["O", "1a", 0.9775, 0.725, 0.0517]]}}, "values": {"formation_energy_eV_per_atom": -1.653, "energy_above_hull_meV_per_atom": 50, "band_gap_eV": 1.27, "gap_is_direct": true, "least_direct_gap_eV": 1.27, "density_g_per_cm3": 5.24, "volume_Å3_per_atom": 13.67, "magnetic_order": "ferrimagnetic", "kind_of_order_is_decided_in_this_method": true, "net_moment_μB_per_formula_unit": 0.0, "dimensions_of_bonding": 3, "is_polar": true, "nearest_neighbours_Å": {"Mo–O": 1.7, "Mg–O": 1.92, "Ag–O": 2.22}, "neighbours": {"Ag1": "5 O at 2.22 to 2.57 Å and 1 Ag at 2.86 Å", "Ag2": "5 O at 2.29 to 2.38 Å and 2 Ag at 3.02 and 3.16 Å", "Ag3": "5 O at 2.34 to 2.60 Å and 1 Ag at 3.16 Å", "Ag4": "5 O at 2.29 to 2.46 Å and 1 Ag at 3.02 Å", "Ag5": "5 O (4 at 2.22 to 2.37 and 1 at 2.92 Å) and 1 Ag at 2.98 Å", "Ag6": "5 O at 2.40 to 2.56 Å and 2 Ag at 2.86 and 2.98 Å", "Mg": "4 O at 1.92 to 2.02 Å [MgO₄, with angles of 84 to 137°]", "Mo1, Mo3, Mo8, Mo9 and Mo10": "6 O (4 at 1.70 to 1.96 and 2 at 2.26 to 2.41 Å) [MoO₆ octahedron, uneven bonds, angles 71 to 106°]", "Mo2 and Mo6": "6 O at 1.70 to 2.28 Å [MoO₆ octahedron, uneven bonds, angles 71 to 108°]", "Mo4": "6 O at 1.73 to 2.25 Å [MoO₆ octahedron, uneven bonds, angles 74 to 107°]", "Mo5": "5 O at 1.72 to 2.02 Å [MoO₅ square pyramid; 1 more O at 2.65 Å]", "Mo7": "6 O (4 at 1.71 to 1.94 and 2 at 2.32 to 2.49 Å) [MoO₆ octahedron, uneven bonds, angles 70 to 106°]", "O1": "3 Mo (1 at 1.96, 1 at 2.16 and 1 at 2.32 Å) and 1 Ag at 2.34 Å", "O2, O3, O14, O20, O24, O28 and O32": "1 Mo at 1.70 to 1.72 Å and 1 Ag at 2.27 to 2.39 Å (Mo–O–Ag 124 to 160°)", "O4 and O18": "3 Mo (1 at 1.90 to 1.96 and 2 at 2.23 to 2.32 Å) and 1 Ag at 2.40 to 2.49 Å", "O5, O8, O12, O25 and O33": "1 Mo at 1.72 to 1.74 Å and 2 Ag at 2.33 to 2.46 Å", "O6 and O19": "1 Mo at 1.86 to 1.89 Å, 1 Mg at 1.92 to 1.93 Å and 1 Ag at 2.22 to 2.24 Å", "O7, O15 and O30": "2 Mo at 1.91 to 1.93 Å (109 to 118° apart) and 1 Ag at 2.42 to 2.60 Å", "O9": "3 Mo (1 at 1.93, 1 at 2.04 and 1 at 2.14 Å)", "O10": "1 Mo at 1.77 Å, 1 Mg at 2.02 Å and 1 Ag at 2.57 Å", "O11, O23 and O27": "2 Mo (1 at 1.73 and 1 at 2.29 to 2.33 Å) (133 to 136° apart)", "O13": "3 Mo (1 at 1.90, 1 at 2.04 and 1 at 2.25 Å)", "O16": "1 Mo at 1.77 Å and 1 Mg at 2.00 Å", "O17": "4 Mo (1 at 2.02 and 3 at 2.30 to 2.41 Å)", "O21": "3 Mo (1 at 1.88, 1 at 2.27 and 1 at 2.49 Å) and 1 Ag at 2.46 Å", "O22": "2 Mo at 1.89 and 1.93 Å (114° apart) and 1 Ag at 2.92 Å", "O26 and O29": "3 Mo (2 at 1.94 to 2.00 and 1 at 2.26 to 2.27 Å, the nearest two 151 to 154° apart)", "O31": "1 Mo at 1.74 Å and 2 Ag at 2.22 and 2.55 Å"}, "shortest_distances_of_other_pairs_Å": {"Ag–Mg": 3.11, "Mo–Mo": 3.12, "Mg–Mo": 3.18, "Ag–Mo": 3.45}, "lowest_mixture_of_other_formulas": [{"formula": "Ag4Mo5O17", "space_group": "P-1", "share_of_atoms": 0.52, "formation_energy_eV_per_atom": -1.551, "structure_is_by_analogy": true}, {"formula": "MoO3", "space_group": "P2_1/c", "share_of_atoms": 0.32, "formation_energy_eV_per_atom": -1.901, "structure_is_from": "the Materials Project"}, {"formula": "MgMoO4", "space_group": "C2/m", "share_of_atoms": 0.12, "formation_energy_eV_per_atom": -2.399, "structure_is_from": "the Materials Project"}, {"formula": "Ag", "share_of_atoms": 0.04}], "energy_above_that_mixture_meV_per_atom": 50}, "notes_on_the_results": {"notes": ["DFT reaches this structure both by itself and after a learned potential has taken the relaxation's first steps. No distortion of lower symmetry was looked for, except any that an order of spins or orbitals brings, so the crystal may be unstable against one.", "The crystal's relaxation moved far from the starting structure.", "Through its 5 O, each Ag shares an edge with 0 to 1 Mg, and corners with 2 Ag (Ag–O–Ag 73 to 96°), 0 to 1 Mg and 5 to 10 Mo. Through its 4 O, Mg shares an edge with 1 Ag, and corners with 1 Ag and 4 Mo. Through its 5 to 6 O, each Mo shares edges with 2 to 4 Mo, and corners with 2 to 5 Ag, 0 to 1 Mg and 1 to 2 Mo (Mo–O–Mo 133 to 177°).", "The MoO₃ in the mixture lies 29 meV per atom below a measured form, which is in space group Pnma (COD 9014987).", "Another structure of this formula, one from the Materials Project in space group P1 too, lies 4 meV per atom above the crystal, which counts as a tie, and its volume is about 4% smaller.", "Its opposed Mo moments are equal, as in an antiferromagnet, and it counts as ferrimagnetic only because no symmetry relates their sites.", "Occupations of the d shells' natural orbitals, out of 1 for each spin, with U = 2.7 eV on Mo: Mo1, majority 0.42, 0.41, 0.40, 0.39, 0.35 and minority 0.42, 0.41, 0.39, 0.38, 0.34; Mo2, majority 0.96, 0.41, 0.39, 0.36, 0.34 and minority 0.38, 0.35, 0.32, 0.30, 0.20; Mo3, 0.41 × 2, 0.39, 0.38, 0.37 in both spins; Mo4, 0.41, 0.40, 0.39, 0.38, 0.36 in both spins. Other sites are left out.", "The electrons with a U may settle in several states, and this is the lowest that a search found in this cell.", "The band gap is direct, at the zone-boundary point k = (0, 0.5, 0). Both edges of the gap belong to the spin of the negative moments. The conduction bands are as low at the zone-boundary point k = (0.5, 0.5, 0), to within 0.01 eV. Here k is in the reciprocal axes of the conventional cell."]}, "run_times": {"relaxation_and_ground_state": ["The learned potential PET-MAD, first guess at the structure, which DFT may not use (50 atoms): 32 s on 4 vCPUs (AMD EPYC).", "r²SCAN+U single point, 3 runs (50 atoms, spin-polarised): from 5 s (18 k-points) to 10 s (96 k-points) on one H100 GPU, summing to 22 s.", "r²SCAN+U single point, 25 runs: from 37 s (50 atoms, 12 k-points, light settings) to 6.4 min (100 atoms, 6 k-points, spin-polarised, light settings) on 4 vCPUs, summing to 54 min.", "r²SCAN+U single point, 7 runs (spin-polarised): from 27 s (50 atoms, 18 k-points) to 8.8 min (100 atoms, 48 k-points) on 16 vCPUs, summing to 22 min.", "r²SCAN+U search for the lowest filling of the orbitals (50 atoms, 4 k-points, spin-polarised, light settings): 7.7 min on 16 vCPUs (AMD EPYC).", "r²SCAN+U search for the lowest filling of the orbitals, 2 runs (50 atoms, 4 k-points, spin-polarised, light settings): 93 s to 4.9 min each on 4 vCPUs.", "r²SCAN+U relaxation (50 atoms, 32 k-points, spin-polarised, 14 steps): 5.5 min on 16 vCPUs (Intel Xeon 6975P-C).", "r²SCAN+U relaxation (50 atoms, 12 k-points, spin-polarised, 11 steps): 10 s on one H100 GPU.", "r²SCAN+U single point with band energies, 2 runs (50 atoms, 96 k-points, spin-polarised): 2.7 min (bands at 61 k-points) and 7.0 min (bands at 95 k-points) on 16 vCPUs.", "r²SCAN+U single point with band energies (50 atoms, 96 k-points, bands at 15 k-points, spin-polarised): 9 s on one H100 GPU.", "Together these used 16 vCPU-hours and 41 s of an H100."]}}